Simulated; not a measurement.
{"formula": "RaUBr6", "space_group": "Cc", "property": "orbital make-up of the electronic states", "method": {"name": "r²SCAN+rVV10, with Löwdin's projections of the states", "program": "our DFT code", "known_error": "In our tests on 61 crystals, our DFT code and VASP agreed within 0.05 eV on a centre and 1 point on a share nine times in ten, but another choice of orbitals often changes a share by 10 to 60% of itself, and typically moves a centre by 0.1 eV, or by 0.3 for an early metal's d and 0.7 for a metal's p."}, "notes": ["Our DFT code projects the states on free atoms' orbitals, made orthogonal by Löwdin's method, and our own script averages over energy, so counts and shares are approximate.", "A shell's centre is the mean energy of the middle 80% of its filled states, over all its element's atoms, and its marks are the means around their 10% and 90% points. Its count includes its share of the bonds, so a formally empty shell has one too.", "Energies are from the valence-band top, and states are counted down to −12 eV, or −17 for U 6d and Br 4p. A shell may have gaps between its marks, so its centre is a mean and needn't be a level. Weight in a distant band can pull a mark far out, and the centre too.", "In reality the 5f states of U are much changed by spin–orbit coupling and by correlation, which are left out, so their figures are only a rough guide.", "The shares of the highest filled and the lowest empty state are means over any states that are degenerate with them. Those within 0.3 eV can differ, since a flatter band nearby can outweigh that state.", "The rest of the states lies in shells that aren't named, such as most elements' outer s, or in no orbital, as between the atoms. Most metals' empty p shells aren't projected on, so their neighbours' counts and shares take in part of that weight.", "The empty d shell of Ra is projected on for the shares, and not for the counts.", "The d shells of Ra and U are wide enough to take in part of the neighbours' states, so their weight in the filled states can be too high.", "These states are calculated without spin–orbit coupling, which would split Br 4p.", "The remaining notes are on the crystal's structure and ground state.", "Nearly all the compounds of Ra from which the hull is built are copies of like elements' compounds, so a missing competing phase is likelier than usual.", "A partly filled 5f shell has several states in r²SCAN, and a calculation can end in one that is up to 0.1 eV per atom above the lowest, with another gap and another ranking of the magnetic orders.", "The ground state's moments on uranium are the spins alone, without the orbital moments that spin–orbit coupling brings. The real moments on uranium, and their order, may be quite different, or they may vanish.", "r²SCAN puts the filled 5f levels of uranium too high and the empty ones too low, so the real gap may be much wider than r²SCAN's, as it was by 1.5 to 2 eV in our tests of three dioxides.", "With spin–orbit coupling a gap in r²SCAN+rVV10 is usually too narrow, so it needn't be nearer the real one than the gap without.", "r²SCAN+rVV10 can choose the wrong magnetic order, or give one to a crystal that really has none."], "caution": "The crystal's structure or ground state is in some doubt; see the notes after the results.", "structure": {"cell": {"a": 7.807, "b": 13.045, "c": 12.403, "beta": 100.61}, "sites": [["Ra", "4a", 0, 0.0813, 0], ["U", "4a", 0.0275, 0.4183, 0.0951], ["Br", "4a", 0.0696, 0.411, 0.4689], ["Br", "4a", 0.1978, 0.3032, 0.9563], ["Br", "4a", 0.2097, 0.1309, 0.462], ["Br", "4a", 0.368, 0.455, 0.2202], ["Br", "4a", 0.3451, 0.0479, 0.2066], ["Br", "4a", 0.4708, 0.255, 0.7088]], "relaxed_in": "r²SCAN+rVV10", "starting_structure": "a guess, made by putting other elements into another crystal's structure, with its cell estimated from like compounds, by learned potentials and a fit to DFT's volumes"}, "values": {"filled_shells": {"U 6d": {"electrons_per_atom": 2.2, "centre_eV": null, "lower_mark_eV": null, "upper_mark_eV": -2.5}, "U 5f": {"electrons_per_atom": 2.9, "centre_eV": -0.74, "lower_mark_eV": -2.4, "upper_mark_eV": 0.0}, "Br 4p": {"electrons_per_atom": 5.4, "centre_eV": -2.54, "lower_mark_eV": -3.6, "upper_mark_eV": -1.6}}, "shares_within_0.3_eV_of_the_valence_band_top_percent": {"U 5f": 89, "Br 4p": 10, "the rest": 1}, "shares_within_0.3_eV_of_the_conduction_band_bottom_percent": {"U 5f": 86, "Br 4p": 12, "the rest": 1}, "shares_of_the_highest_filled_state_percent": {"U 5f": 87, "Br 4p": 12}, "shares_of_the_lowest_empty_state_percent": {"U 5f": 85, "Br 4p": 12, "the rest": 2}, "other_spins_edge_below_the_valence_band_top_eV": 1.34, "other_spins_edge_above_the_conduction_band_bottom_eV": 0.91, "top_and_bottom_have_opposite_spins": false}, "ground_state": {"method": "r²SCAN+rVV10", "program": "our DFT code", "energy_above_hull_meV_per_atom": 47, "magnetic_order": "ferromagnetic", "kind_of_order_is_decided_in_this_method": false}, "notes_on_the_results": {"notes": ["Part of U 6d lies far down, among the s bands, which pull its lower mark down to −14.8 eV, and can pull its centre too, which comes out at −4.92 eV, so neither is given as a value.", "The remaining notes are on the crystal's structure and ground state.", "The crystal's relaxation moved far from the starting structure.", "The crystal's strongest bonds, judged by their lengths, formed layers before its relaxation, and now form a three-dimensional network.", "The magnetic order is undecided, since the lowest states are too close to rank with confidence.", "The gap depends on the order: in r²SCAN+rVV10 and on the same k-points, another state, with opposed spins and no net moment, has a gap that is 0.07 eV wider."]}, "run_times": {"this_property": ["Our DFT code, r²SCAN+rVV10 single point with density of states, 2 runs (16 atoms, 48 k-points, 405-point k-mesh for the density of states, spin-polarised): 11 min each on 16 vCPUs (Intel Xeon).", "Of these, the runs added for the analysis of the shells (methods run: r²SCAN+rVV10) used 3.0 vCPU-hours.", "Of these, the runs added for the analysis of the band edges (methods run: r²SCAN+rVV10) used 3.0 vCPU-hours.", "A calculation may also rest on runs that weren't added for it."]}}